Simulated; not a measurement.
{"formula": "Ti3O", "space_group": "P312", "property": "surface energy and work function", "of": {"face": "(1 1 -2 3)", "termination": "3 Ti, with 2 O at 0.15 Å beneath it as cut"}, "method": {"name": "r²SCAN on a slab", "program": "dft", "known_error": "In our r²SCAN tests, work functions were 0.2 eV too low on average and up to 0.7 (37 faces of 16 crystals), and five elements' mean surface energies within 21% of measurement; compounds' are untested."}, "notes": ["The surface stress is rough: in our test on one face of a metal, it went from 0.8 to 1.9 N/m with the mesh and the thickness.", "The cut breaks 43.8 Ti–Ti (2.78 to 3.06 Å) and 8.4 Ti–O (2.11 Å) bonds per nm², for the two new faces together.", "The slab is bare and stoichiometric. A learned potential (PET-OMat) chose its cut and starting positions, from which r²SCAN relaxed it. A reconstruction may have been missed, and no other thickness was tried.", "The remaining notes are on the crystal's structure and ground state.", "A real form can lie above another if it is made at high pressure or temperature. DFT can also misrank two forms, as r²SCAN puts rutile above anatase, and hcp Co above bcc."], "caution": "The crystal's structure or ground state is in some doubt; see the notes after the results.", "structure": {"cell": {"a": 5.131, "c": 14.221}, "sites": [["Ti", "6l", 0.0066, 0.3339, 0.9117], ["Ti", "6l", 0.3334, 0.0052, 0.5787], ["Ti", "6l", 0.3338, 0.0062, 0.2447], ["O", "1a", 0, 0, 0], ["O", "1c", "1/3", "2/3", 0], ["O", "2g", 0, 0, 0.3332], ["O", "2i", "2/3", "1/3", 0.3331]], "relaxed_in": "r²SCAN", "starting_structure": "a calculated one from the Materials Project", "slab": {"atoms": 120, "thickness_A": 11.3, "surface_cell": {"a": 8.89, "b": 16.77, "gamma": 105.4}}}, "values": {"surface_energy_J_per_m2": 1.95, "work_function_eV": 3.78, "tensile_surface_stress_averaged_over_directions_N_per_m": 2.1, "outer_atoms_move_out_from_slab_middle_A": {"Ti": -0.09}}, "ground_state": {"method": "r²SCAN", "program": "dft", "energy_above_hull_meV_per_atom": 10, "magnetic_order": "none"}, "notes_on_the_results": {"notes": ["The remaining notes are on the crystal's structure and ground state.", "The crystal lies 10 meV per atom above another structure of this formula, one from our own calculations in space group Cmmm."]}, "run_times": {"this_property": ["The learned potential PET-OMat, first guess at the structure, which DFT may not use (24 atoms): 8 s on 4 vCPUs (AMD EPYC).", "The learned potential PET-OMat, screening and relaxations of candidate slabs, 4 runs: from 47 s (at most 112 atoms, 1 face) to 3.0 min (at most 190 atoms, 8 faces) on 16 vCPUs, summing to 7.7 min.", "r²SCAN relaxation in a fixed cell, 6 runs (cell with vacuum): from 28 s (24 atoms, 64 k-points, 4 steps) to 9.6 min (120 atoms, 15 k-points, 5 steps) on 16 vCPUs, summing to 21 min.", "r²SCAN single point, 10 runs: from 28 s (24 atoms, 121 k-points, cell with vacuum) to 8.0 min (120 atoms, 28 k-points, cell with vacuum) on 16 vCPUs (AMD EPYC), summing to 27 min.", "Together these used 15 vCPU-hours.", "These runs were for 6 cuts of its faces together."]}}